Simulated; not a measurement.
{"step": "Hf(N(CH3)2)CpN* + H* → HfCpN* + HN(CH3)2*", "abbreviations": {"Cp": "cyclopentadienyl, C5H5"}, "face": "HfN(100)", "about": "Part of a network of reactions for the thermal atomic layer deposition of HfN on itself. The slab was cut from the crystal at rev-vdW-DF2's lattice (a = 4.529 Å), and is 6.9 Å thick, with its lowest 50% of atoms held and Hf and N outermost. In rev-vdW-DF2 it had the lowest surface energy of 6 endings with the film's own formula, of 6 low-index faces that aren't polar, each in its smallest cell. In rev-vdW-DF2's tests of this slab with Cl, CO and an adatom, a finer k-mesh than the energies' moved an energy of adsorption by up to 0.02 eV (1.1%), a wider cell (where the site was the same) by 0.01 eV (0.6%), and more held layers by 0.07 eV (3.0%), where the percentages are of those energies' mean size. Its low work function can bring the program's warning of density in the vacuum, but 7.5 Å more vacuum moved the energies of NH₃, NH₂ and Br by at most 0.001 eV (0.1% of their binding). Vibrations are taken on a rigid slab, so by the reduced mass the stretch of a bond to one of its N, other than H's, can be a quarter or more too low.", "method": "Plane-wave PAW DFT in our DFT code. rev-vdW-DF2 made the structures and vibrations, from starts that learned potentials proposed, and r²SCAN+rVV10, optB88-vdW and RPBE are single points on those structures. optB88-vdW is close kin to rev-vdW-DF2, so their agreement shows little, and RPBE has no dispersion, so it binds large fragments too weakly. A star marks what is adsorbed. Each fragment is alone in its cell on a clean face, where a film that grows is crowded and rough. Energies are electronic, with no zero-point energy unless they say so. The slab is Hf60N60, with its lowest 60 atoms held, in a cell of 1.54 nm² by 27.5 Å, with a dipole correction. Its k-mesh is 2×2 shifted for structures and 3×3 shifted for energies, which are extrapolated from a Gaussian smearing of 0.2 eV. Each energy had a search for lower electronic states. rev-vdW-DF2's also tested for a magnet, and the other methods have spin only where it found one. Wavenumbers are with the slab held still, so by the reduced mass the stretch of a bond to one of its atoms is too low, by up to about half where that atom is much the lighter. Reactants and products are each at their lowest found, and apart, from runs that aren't among those timed here. Atoms count as bonded within 1.22 times the sum of their covalent radii plus 0.1 Å, and hollows of different stacking aren't told apart.", "search": "The learned potential PET-MAD began 18 scans and 40 guesses with the bonds half made, and refined the lowest. Another learned potential climbed from 32 copies of the lowest tops. DFT tried 2 of the lowest paths, and a lower one may exist. Moves between sites and conformers are taken to be faster than the step. One calculator jumped between all these structures, which is the likely cause of any warning on its trajectory's energy.", "known_errors": ["Against 15 barriers of small molecules on Ru, Rh, Ir and NiAl, derived from measurements (three are those of functionals that match molecular beams, one of them RPBE), the mean absolute error was 0.41 eV (46% of the mean size) in rev-vdW-DF2, 0.50 (55%) in r²SCAN+rVV10, 0.35 (39%) in optB88-vdW and 0.16 (18%) in RPBE. On average rev-vdW-DF2 put the 7 from the gas 0.56 eV (77%) too low, the 5 splittings on the surface 0.29 eV (31%) too low and the 3 recombinations 0.28 eV (22%) too high. In rev-vdW-DF2, 29 differences between them of over 0.2 eV (0.87 on average) were 58% off, and 86% had the right sign. So rev-vdW-DF2 missed our pass mark (0.2 eV and 25%, with differences under 50% off and 85% right in sign). RPBE met it. Trends between faces are barely tested. No measured case had a halogen, a precursor or a large ligand, or was on Mo or a silicide.", "In all 26 whole reactions that were checked against tabulated enthalpies (of metal halides, carbonyls and RuO₄), all four methods put the way from the gaseous precursor to the film too far uphill, by a mean 1.6 to 1.9 eV a molecule (47% to 57% of the mean size). Their spread doesn't show this error, and how it's shared among the steps is unknown.", "A random 162 steps were searched again on PET-MAD alone, about three times as hard and from another seed. In rev-vdW-DF2 its top was over 0.1 eV lower (about 14% of a typical barrier) in 24, and that much higher in 11. Only 10 of the lower ones were converged saddles that lead to the products, and those were at most 0.5 eV lower.", "As a test of the program alone, VASP made r²SCAN+rVV10 single points on the same structures for 1099 steps of smaller fragments without spin. Its barriers differed from our DFT code's by a mean 0.004 eV (0.6% of their mean size), and by at most 0.03."], "outcome": "The top is a saddle that was converged on DFT's forces, with a negative curvature along its mode. DFT relaxations from its two sides gave the structures before and after it. Those could stop at 0.05 eV/Å, so either may be a shelf and no true minimum. It's the highest point of a path of several stages, not all of which DFT followed.", "top_above_the_reactants_eV": {"rev-vdW-DF2": 2.13, "r²SCAN+rVV10": 2.35, "optB88-vdW": 2.25, "RPBE": 1.71, "range": "0.64 eV, 30% of their mean size (0.22 eV without RPBE)"}, "reaction_energy_eV": {"rev-vdW-DF2": 1.4, "r²SCAN+rVV10": 1.63, "optB88-vdW": 1.49, "RPBE": 1.24, "range": "0.39 eV, 27% of their mean size (0.23 eV without RPBE)", "signs": "agree"}, "rates": {"about": "By transition-state theory, at kT/h over the highest in free energy of the top and the two sides, with no tunnelling, diffusion or count of equivalent paths. Where two fragments meet, a constant is per site, and is to be multiplied by both coverages. The adsorbate's atoms vibrate harmonically on a rigid slab, with imaginary modes and those under 50 cm⁻¹ raised to that, which understates the entropy of what is loosely bound.", "°C": [200, 300, 400], "forward": {"rev-vdW-DF2_zero_point_change_to_the_top_eV": 0.14, "rev-vdW-DF2_prefactor_over_the_top_at_300_°C_per_s": "1.1e+14", "log10_rate_constant_per_s": {"rev-vdW-DF2": [-10.2, -5.9, -2.9], "r²SCAN+rVV10": [-12.6, -7.9, -4.6], "optB88-vdW": [-11.4, -7.0, -3.8], "RPBE": [-5.7, -2.2, 0.2], "range": [6.9, 5.7, 4.8], "range_without_RPBE": [2.4, 2.0, 1.7]}}, "backward": {"rev-vdW-DF2_zero_point_change_to_the_top_eV": -0.05, "rev-vdW-DF2_prefactor_over_the_top_at_300_°C_per_s": "1.0e+13", "log10_rate_constant_per_s": {"rev-vdW-DF2": [5.7, 7.0, 7.9], "r²SCAN+rVV10": [5.8, 7.1, 8.0], "optB88-vdW": [5.4, 6.8, 7.7], "RPBE": [8.4, 9.3, 9.9], "range": [3.0, 2.5, 2.2], "range_without_RPBE": [0.4, 0.3, 0.3]}}}, "in_rev-vdW-DF2": {"apart": {"Hf(N(CH3)2)CpN*": "Hf to 4 Hf and 1 N; N to 1 Hf (×2)", "H*": "H to 1 Hf", "HfCpN*": "Hf to 4 Hf and 1 N; C to 1 Hf; N to 1 Hf", "HN(CH3)2*": "N to 1 Hf"}, "along_the_path": {"before": {"eV_against_the_top_on_the_structures_mesh": -0.41, "parting_Hf1–N6_Å": 2.37, "forming_N6–H22_Å": 1.03, "bonded": "Hf to 4 Hf and 1 N; N to 1 Hf"}, "top": {"eV_against_the_top_on_the_structures_mesh": 0.0, "parting_Hf1–N6_Å": 3.12, "forming_N6–H22_Å": 1.03, "bonded": "Hf to 4 Hf and 1 N; C to 1 Hf; N to 1 Hf"}, "after": {"eV_against_the_top_on_the_structures_mesh": -0.39, "parting_Hf1–N6_Å": 4.06, "forming_N6–H22_Å": 1.04, "bonded": "Hf to 4 Hf and 1 N; H to 1 Hf; C to 1 Hf; N to 1 Hf"}}, "at_the_top": {"bonds_to_the_slab_Å": {"Hf1–N(s)": [2.17], "Hf1–Hf(s)": [3.01, 3.14, 3.3, 3.35], "C13–Hf(s)": [2.75], "N21–Hf(s)": [1.95]}, "own_bonds_Å": {"C2–N6": 1.45, "N6–C7": 1.46, "Hf1–C11": 2.62, "Hf1–C13": 2.65, "C11–C13": 1.43, "Hf1–C15": 2.59, "C13–C15": 1.43, "Hf1–C17": 2.53, "C15–C17": 1.41, "Hf1–C19": 2.56, "C11–C19": 1.41, "C17–C19": 1.43, "Hf1–N21": 1.94}, "bader_charge_e": -0.67, "bader_charges_e": {"Hf1": 1.56, "C2": 0.34, "N6": -1.02, "C7": 0.34, "C11": -0.14, "C13": -0.29, "C15": -0.15, "C17": -0.16, "C19": -0.14, "N21": -1.48}, "work_function_eV": {"clean": 2.87, "with_it": 3.16}, "d_band_centre_of_the_bonded_atoms_when_clean_eV": 1.44, "moment_of_the_cell_μB": 0.26, "largest_move_of_a_slab_atom_Å": 0.37, "wavenumbers_cm-1": "68i 46 54 62 68 76 82 91 95 123 127 174 205 224 239 252 263 288 380 588 594 631 694 725 749 753 814 814 826 850 857 941 987 987 1001 1040 1052 1063 1106 1138 1149 1210 1234 1334 1350 1373 1403 1403 1417 1419 1432 1439 1452 1466 2803 2843 2892 2938 2952 3003 3013 3124 3136 3140 3156 3255", "structure_Å": "Hf1 0.00 0.00 2.18; C2 -2.30 3.27 3.40; H3 -3.05 3.03 4.17; H4 -2.73 2.94 2.43; H5 -2.17 4.37 3.39; N6 -1.07 2.53 3.65; C7 -0.45 2.86 4.93; H8 -1.08 2.50 5.76; H9 0.53 2.36 4.98; H10 -0.29 3.95 5.07; C11 -1.98 -1.30 3.31; H12 -3.01 -1.05 3.09; C13 -1.20 -2.32 2.66; H14 -1.62 -3.13 2.06; C15 0.09 -2.35 3.28; H16 0.90 -3.03 3.03; C17 0.10 -1.37 4.30; H18 0.95 -1.14 4.95; C19 -1.17 -0.73 4.33; H20 -1.47 0.08 4.98; N21 1.19 1.53 2.14; H22 -0.38 2.65 2.89; Hf(s) 1.30 1.88 0.22; Hf(s) 2.09 -1.34 -0.07; Hf(s) -1.93 1.07 -0.06; Hf(s) -1.11 -2.14 -0.08; N(s) 0.08 -0.15 0.01"}}, "notes": ["Whatever has over nine atoms other than H is in a wider cell than the rest. Each energy is taken against its own cell's clean slab."], "run_times": ["a search for a fragment's poses with the learned potential PET-MAD (141 atoms): 1,118 s on 16 vCPUs (Intel Xeon).", "a search for a step's saddles with the learned potential PET-MAD (142 atoms): 4,041 s on 16 vCPUs (Intel Xeon).", "a run of our DFT code that needed more memory, 2 runs (120 to 142 atoms): 345 to 9,767 s each on 16 vCPUs (AMD EPYC).", "rev-vdW-DF2 search for a saddle and its ends in our DFT code, with the learned potential PET-MAD choosing the steps (142 atoms): 15,431 s on 32 vCPUs (AMD EPYC).", "rev-vdW-DF2 relaxation of a slab in our DFT code (120 atoms): 125 s on 16 vCPUs (AMD EPYC).", "rev-vdW-DF2 single point on a slab in our DFT code, with a search for lower electronic states, 2 runs (120 to 142 atoms): 1,102 to 2,910 s each on 32 vCPUs (Intel Xeon).", "r²SCAN+rVV10 single point on a slab in our DFT code, with a search for lower electronic states (120 atoms): 994 s on 16 vCPUs (Intel Xeon).", "optB88-vdW single point on a slab in our DFT code, with a search for lower electronic states (120 atoms): 323 s on 16 vCPUs (Intel Xeon).", "RPBE single point on a slab in our DFT code, with a search for lower electronic states (120 atoms): 226 s on 16 vCPUs (Intel Xeon).", "rev-vdW-DF2 single point on a slab in our DFT code, with a search for lower electronic states (120 atoms): 122 s on 16 vCPUs (AMD EPYC).", "searches for saddles and their ends with a learned potential, and not DFT (142 atoms): 18 s on one shared H100.", "r²SCAN+rVV10 single point on a slab in our DFT code, with a search for lower electronic states (142 atoms): 3,004 s on 32 vCPUs (Intel Xeon).", "optB88-vdW single point on a slab in our DFT code, with a search for lower electronic states (142 atoms): 1,913 s on 32 vCPUs (AMD EPYC).", "RPBE single point on a slab in our DFT code, with a search for lower electronic states (142 atoms): 2,100 s on 32 vCPUs (Intel Xeon).", "rev-vdW-DF2 force constants of an adsorbate by finite differences in our DFT code, 4 runs (142 atoms): 4,663 to 7,395 s each on 16 vCPUs (AMD EPYC, Intel Xeon)."]}